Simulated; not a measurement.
{"formula": "Tl3FeO6", "space_group": "Cmc2_1", "property": "band gap", "method": {"name": "HSE06, without phonons or spin–orbit coupling", "program": "dft", "known_error": "In our tests on 44 magnetic insulators of 3d metals, HSE06 missed the measured gap, mostly an edge of absorption, by 0.7 eV on average, and was usually too wide."}, "notes": ["Whether the gap is direct is judged in the zone of the magnetic cell, which is twice as large as the crystal's primitive cell and folds its bands.", "Spin–orbit coupling, which is left out, may narrow or close this gap.", "In our tests on 202 insulators with thallium, it took 0.15 eV off the gap in the median, and up to 1.0.", "HSE06 can hold up moments and open a false gap in a compound that is really a metal, as many with one d electron or a mixed valence are.", "HSE06 with spin–orbit coupling isn't set up here for magnets.", "The remaining notes are on the crystal's structure and ground state.", "Without a U, r²SCAN can turn an insulating oxide or halide with moments into a metal.", "r²SCAN can give a metal moments that are too large, or that the real one lacks, and can choose the wrong order."], "values": {"band_gap_eV": 0.56, "gap_type": "indirect", "least_direct_gap_eV": 0.59, "band_gap_with_spin_orbit_eV": null}, "structure": {"cell": {"a": 8.922, "b": 10.848, "c": 5.641}, "sites": [["Tl", "4a", 0, 0.1008, 0], ["Tl", "8b", 0.2, 0.3864, 0.0406], ["Fe", "4a", 0, 0.3201, 0.5376], ["O", "4a", 0, 0.2719, 0.2112], ["O", "4a", 0, 0.488, 0.4969], ["O", "8b", 0.1558, 0.2582, 0.7214], ["O", "8b", 0.1608, 0.0081, 0.2767]], "relaxed_in": "r²SCAN", "starting_structure": "a calculated one from the Open Quantum Materials Database"}, "ground_state": {"method": "r²SCAN", "program": "dft", "energy_above_hull_meV_per_atom": 75, "band_gap_eV": 0.0, "band_gap_with_spin_orbit_eV": 0.0, "magnetic_order": "antiferromagnetic"}, "notes_on_the_results": {"notes": ["The structure was relaxed as a metal's, since r²SCAN leaves it no gap."]}, "run_times": {"this_property": ["HSE06 single point with band energies, 3 runs (40 atoms, 3×3×3 k-mesh, spin-polarised): from 2.8 min (bands at 5 k-points) to 3.0 min (bands at 8 k-points) on 32 vCPUs (Intel Xeon), summing to 8.7 min.", "PBEsol+U single point, 2 runs (40 atoms, 9 k-points, spin-polarised): 33 s each on 4 vCPUs (Intel Xeon).", "PBEsol+U search for the lowest filling of the orbitals (40 atoms, 9 k-points, spin-polarised, light settings): 50 s on 4 vCPUs (Intel Xeon).", "Together these used 4.7 vCPU-hours."]}}